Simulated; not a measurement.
{"material": "amorphous Si₆₁Ti₁₈P₁₄Zr₇ oxide", "nominal_atomic_percent": {"O": 67.43, "P": 4.56, "Si": 19.87, "Ti": 5.86, "Zr": 2.28}, "how_its_cells_were_made": "The learned potential PET-MAD-S 1.6 cooled 6 melts of about 99 atoms (starting temperature 3600 to 4200 K) at 79 to 92 K/ps, with its pressure corrected to DFT's, to 45% of their starting temperature, and then to 300 K in a few ps. VASP, in r²SCAN+rVV10 without spin, then relaxed each glass's atoms and volume at 0 K. Springs kept the hot anions from pairing. So fast a quench leaves more disorder than a real glass has, and the composition may really crystallise or unmix.", "cell": "Number 2 of 6. One cell's values scatter about the glass's.", "atoms_in_the_cell": {"O": 66, "P": 4, "Si": 19, "Ti": 6, "Zr": 3}, "structure": {"method": "A learned potential's quench, last relaxed in r²SCAN+rVV10 by our DFT code.", "cubic_cell_side_angstrom": 11.08, "positions_angstrom": {"O": [[8.05, 10.28, 6.73], [9.87, 2.76, 4.89], [2.36, 4.63, 0.07], [3.18, 1.09, 3.97], [6.26, 8.16, 7.89], [5.39, 2.45, 8.73], [8.38, 4.08, 0.52], [0.58, 3.68, 9.28], [3.86, 7.53, 5.29], [8.69, 7.15, 3.03], [7.77, 2.27, 2.2], [4.6, 3.16, 0.3], [1.46, 5.46, 7.46], [0.68, 2.97, 6.73], [6.47, 4.61, 2.19], [10.82, 4.45, 0.49], [10.85, 2.01, 2.55], [9.78, 10.54, 8.82], [6.96, 7.06, 1.07], [1.34, 8.15, 4.1], [7.73, 6.11, 7.84], [10.25, 6.68, 7.39], [6.3, 1.03, 3.91], [1.22, 2.32, 0.39], [5.55, 9.51, 11.06], [0.7, 6.6, 9.66], [4.28, 4.78, 4.64], [3.43, 9.79, 3.06], [1.27, 8.22, 7.66], [5.5, 5.91, 6.83], [10.9, 5.99, 3.91], [9.41, 6.37, 0.62], [4.25, 0.91, 1.73], [2.05, 10.94, 8.25], [9.11, 8.86, 0.97], [5.25, 9.99, 5.42], [0.32, 9.15, 10.62], [8.89, 4.53, 3.09], [7.18, 10.73, 1.88], [3.26, 1.63, 6.31], [6.11, 1.03, 11.05], [2.99, 7.94, 10.88], [2.52, 9.85, 6.03], [6.72, 7.75, 5.33], [2.36, 5.88, 3.45], [9.66, 1.38, 7.07], [9.4, 4.09, 7.12], [8.73, 5.87, 5.39], [6.38, 2.06, 6.4], [2.83, 3.24, 8.27], [0.46, 0.85, 4.77], [3.53, 0.96, 10.36], [4.61, 5.78, 0.85], [7.92, 10.36, 10.42], [2.06, 3.6, 4.42], [5.42, 6.76, 3.18], [5.24, 0.31, 7.61], [3.7, 8.92, 8.33], [3.44, 3.94, 2.41], [1.63, 0.26, 1.91], [0.85, 7.11, 1.69], [10.38, 0.45, 0.51], [5.62, 6.38, 9.32], [7.55, 1.11, 8.45], [8.96, 0.53, 3.71], [9.35, 5.07, 9.53]], "P": [[9.47, 5.01, 10.97], [6.21, 1.56, 7.85], [3.07, 4.56, 3.78], [6.27, 6.58, 7.95]], "Si": [[2.33, 9.47, 7.64], [9.28, 5.89, 3.88], [4.63, 1.54, 0.29], [7.55, 0.83, 2.92], [3.09, 0.21, 2.57], [1.01, 6.82, 3.24], [10.25, 1.48, 3.96], [8.52, 7.48, 1.44], [3.76, 4.4, 0.84], [0.46, 1.22, 1.3], [5.9, 6.09, 1.81], [1.01, 3.78, 10.83], [7.88, 3.84, 2.05], [10.1, 2.79, 6.49], [9.06, 5.67, 6.98], [8.81, 0.2, 7.79], [1.43, 3.9, 7.93], [0.65, 6.77, 8.05], [6.7, 10.63, 0.31]], "Ti": [[1.19, 7.7, 11.04], [9.75, 10.09, 10.68], [2.9, 8.9, 4.58], [5.27, 6.55, 4.99], [6.61, 9.19, 6.32], [1.93, 1.88, 5.15]], "Zr": [[3.41, 1.34, 8.46], [4.63, 8.21, 9.91], [5.01, 0.85, 5.35]]}}, "density": {"method": "The volume that VASP's r²SCAN+rVV10 gave after the learned potential's quench.", "known_error": "It was 4% from the measured density (root mean square) in 45 oxide glasses and dense films.", "g_per_cm3": 2.78}, "thermal_conductivity": {"method": "Calculated by the harmonic theory of Allen and Feldman, in r²SCAN+rVV10 without spin, by our plane-wave PAW DFT code. That relaxed the cell's atoms again at its volume, to 0.003 eV/Å, and found its force constants by perturbation theory, at 500 eV and Γ. They were interpolated to 4×4×4 wavevectors, with the long-ranged forces of the Born charges. A mode's diffusivity sums its couplings to the others by the heat flux, and we gave that sum's delta function a Gaussian's standard deviation of 1.5 meV, which is four spacings of the lower half of the modes. The modes have Bose–Einstein statistics, and the structure is frozen at every temperature. Anharmonicity, the long free paths of sound waves, any electrons' heat and a film's interfaces are left out.", "known_error": "It usually reads low, and it failed its check on films. For about 55 bulk oxide glasses at room temperature, it gave a median 0.8 of the measured value, and 0.65 to 1.1 for eight in ten. About a quarter of those were measured as diffusivities, which we multiplied by our own heat capacities. For 19 oxide and nitride films the median was 0.8 too, but that range was 0.5 to 1.6, and it predicted the changes between one laboratory's films no better than assuming none. In–Zn and In–Ga–Zn oxides read 0.45 to 0.75, and no oxide of Hf or Zr could be checked. Other temperatures are nearly unchecked, and the cold values can be much lower still, as Si₃N₄'s was at 100 K.", "at_300_k_w_per_m_k": 0.829, "along_x_y_and_z_at_300_k_w_per_m_k": [0.906, 0.768, 0.812], "by_temperature_w_per_m_k": {"100 K": 0.449, "150 K": 0.601, "200 K": 0.702, "250 K": 0.774, "300 K": 0.829, "400 K": 0.905, "500 K": 0.953, "600 K": 0.986}}, "dielectric_response": {"method": "Perturbation theory in r²SCAN+rVV10 by our DFT code, on a shifted 2×2×2 mesh, with the ions' part from the harmonic modes at Γ. One soft mode can dominate that part in a cell.", "known_error": "These weren't themselves checked against measurements. In 356 oxide cells both constants were a median 2% above those of a method in VASP, whose static constant erred by about 25% against measured oxides. That one was 1.6 to 1.8 times too high for five of nine films with much La or Zr, and only 0.4 to 0.6 of the four highest measured constants, those of Nb₂O₅, SrTa₂O₆, LaLuO₃ and a bismuth borate.", "electronic_dielectric_constant": 2.74, "static_dielectric_constant": 6.25, "mean_born_charges_e": {"O": -1.83, "P": 3.58, "Si": 3.58, "Ti": 4.18, "Zr": 4.38}}, "run_times": ["r²SCAN+rVV10 relaxation, perturbation theory with a field and Allen–Feldman sums in our DFT code (98 atoms): 415 s on 16 vCPUs (AMD EPYC)."]}